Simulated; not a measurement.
{"formula": "Li3BS3", "space_group": "Pnma", "property": "point defect", "of": {"defect": "S on B's site"}, "method": {"name": "r²SCAN supercell at one k-point, searched from several starting structures in PBEsol, corrected for its size, and set against HSE06's band edges", "program": "VASP 6.6.1, with our DFT code for the band edges and the permittivity, and pydefect 0.10.1 for the correction"}, "notes": ["Charges from +3 to −3 were calculated, in a supercell of 56 atoms whose images lie 10.2 Å apart. There, at one mean-value k-point, away from Γ, VASP relaxed 23 defect structures with PBEsol, and then, with r²SCAN, the best at each charge that the defect held. A relaxation stops, often at its first step in the second functional, once it is predicted to gain under 4 meV more in the first or 8 meV in the second, and that gain is counted. One that runs out of steps may have up to 50 meV left. The size correction (after Kumagai and Oba) uses a static permittivity of 5.4 to 7.3 by axis.", "Only the nearest neighbours are listed, so longer bonds may be left out.", "The remaining notes are on the crystal's structure and ground state.", "The gap in r²SCAN is typically 20 to 30% too narrow, by our tests."], "caution": "Some of these results are doubtful; see the notes after them.", "values": {"stable_charges": null, "transition_levels": null, "formation_energy_with_fermi_level_at_valence_band_top_eV": null, "formation_energy_with_fermi_level_in_mid_gap_eV": null}, "structure": {"cell": {"a": 8.117, "b": 10.099, "c": 6.164}, "sites": [["Li", "4c", 0.0045, 0.25, 0.0479], ["Li", "8d", 0.17, 0.5095, 0.6039], ["B", "4c", 0.3809, 0.25, 0.8824], ["S", "4c", 0.2976, 0.25, 0.1584], ["S", "8d", 0.078, 0.5939, 0.2417]], "relaxed_in": "r²SCAN", "starting_structure": "a measured one from the Crystallography Open Database"}, "ground_state": {"method": "r²SCAN", "program": "our DFT code", "energy_above_hull_meV_per_atom": 0, "magnetic_order": "none"}, "notes_on_the_results": {"notes": ["The band edges are HSE06's, by our DFT code, 4.1 eV apart. Aligned by the mean electrostatic potential, HSE06's valence-band top lies 0.46 eV below r²SCAN's, and its conduction-band bottom 0.18 eV above r²SCAN's, whose gap is 3.49 eV with the supercell's settings. Unless it is said below, a deep level stays put while those edges move, so its depth changes by that edge's shift.", "The defect's levels aren't settled, since at a charge of −3 the whole cell rearranged. Started from the same rearrangement, the perfect supercell gains nothing that matters in PBEsol, so the rearrangement is the defect's own, and reaches too far for this cell.", "The study goes on without counting those runs of the defect, so none of the numbers below is settled. As the Fermi level rises through the gap, the defect's charge goes from +1 to 0, then −1, then −3. (+1/0) isn't settled: it comes out 1.76 eV above the valence-band top and 2.37 eV below the conduction-band bottom, but would move towards the trapped hole's level by as much as that one is too deep. The crossing (+1/−1) doesn't depend on that, and lies 1.90 eV above the valence-band top. (0/−1) lies 2.04 eV above the valence-band top and 2.10 eV below the conduction-band bottom: its hole traps itself on a pair of S that were 3.15 Å apart. That comes from the closed shell's own orbital, counted from the band edge, which avoids the self-interaction that spreads such a carrier. This level moves with that edge, so HSE06's shift is no part of its depth. (−1/−3) lies 3.01 eV above the valence-band top and 1.13 eV below the conduction-band bottom. It takes more than one electron at once (negative U), and there the charge −2 lies 0.21 eV higher.", "At a charge of +1, it has 3 S at 2.06 Å, where B had 3 S at 1.83 Å, and lies 0.8 Å off the site. At a charge of −1, it has 2 S at 2.10 Å and 1 Li at 2.52 Å, where B had 3 S at 1.83 Å (of which 1 S is now 3.15 Å away), and lies 0.6 Å off the site, and 2 S atoms have moved 0.9 to 1.1 Å away from the defect's site. At a charge of −3, it has 1 S at 2.11 Å and 3 Li at 2.38 to 2.50 Å, where B had 3 S at 1.83 Å (of which 2 S are now 3.41 to 3.51 Å away), and lies 1.6 Å off the site, and 2 Li atoms have moved 1.1 to 1.4 Å towards the defect's site. At a charge of 0 the defect has the trapped hole. It is shared by two S, which close from 3.15 to 2.86 Å and hold 38% and 37% of its orbital.", "Formation energy, not settled: 1.25 eV with the Fermi level in mid-gap (−0.48 eV at the valence-band top and −3.07 eV at the conduction-band bottom), under the conditions of growth that favour the defect most, with chemical potentials, counted from the elements at 0 K, of 0.00 eV for S and −1.46 eV for B, in equilibrium with elemental S and solid Li₂S from the Materials Project. Under the conditions that favour it least, it costs 1.97 eV more. Where the energy is below zero, the defect would form until it had moved the Fermi level.", "At a charge of 0 the defect can capture an electron from the conduction-band bottom, which frees 2.10 eV. Its luminescence isn't settled, since its levels aren't, so these numbers are only for information. The atoms then move, by 7.6 amu^½ Å in mass-weighted distance, and give 0.98 eV to phonons, so the emission peaks at 1.11 eV. Of that relaxation, 0.27 eV is the correction for the cell's size, mostly for the ions' polarisation beyond it. The motion and its forces are only those within the cell. By the forces that set off that motion, the phonons' mean energy is 32 meV, and so the Huang–Rhys factor is 31. That makes the band 0.42 eV wide at half its height in the cold, and 0.56 eV at 300 K. The two states' parabolas cross 0.31 eV up, which is the classical barrier to capture without light. Any error in HSE06's gap passes into these energies.", "At a charge of −3 at least one starting structure didn't settle, or rearranged the whole cell, and is left out.", "These further numbers aren't settled. Another state at a charge of −3 isn't counted, since the whole cell rearranged. If it is counted, then by r²SCAN's own states, at +1, 0, −1, −2 and −3, without the trapped one, (−1/−3) lies 1.21 eV below the conduction-band bottom.", "The remaining notes are on the crystal's structure and ground state.", "Only estimates put some other structures of this formula higher, so one may still be lower. They rest partly on a stored DFT result in ABINIT's r²SCAN, shifted by a fit to the scale of our DFT code's r²SCAN, and partly on a structure that a learned potential relaxed, and DFT didn't."], "on_the_method": {"known_error": "This sort of defect wasn't checked systematically, but donors' levels deeper than 0.1 eV were 0.4 eV from measured ones on average, and anion vacancies' 0.6 eV; formation energies were 0.5 eV off for Schottky and Frenkel pairs, nearly all in halides, and a like calculation of neutral oxygen vacancies was 0.8 eV off."}}, "run_times": {"this_property": ["Our DFT code, r²SCAN single point (28 atoms, 24 k-points): 9 s on 4 vCPUs (AMD EPYC).", "Our DFT code, HSE06 single point with band energies (28 atoms, 12 k-points, bands at 4 k-points): 93 s on 16 vCPUs (AMD EPYC).", "Our DFT code, r²SCAN single point with band energies (28 atoms, 54 k-points, bands at 4 k-points): 5 s on 16 vCPUs (AMD EPYC).", "Our DFT code, r²SCAN DFPT Γ-point phonons, permittivity and Born charges with their ground state (28 atoms, 24 k-points, further k-points of its own for the field's response): 48 s on 16 vCPUs (AMD EPYC).", "pydefect, finite-size charge corrections, 32 runs: 2 to 8 s each on 4 vCPUs (AMD EPYC), summing to 2.7 min.", "Its runs, timed or not, include those on the perfect crystal, and any on an element, but not those behind its hull of competing phases."]}}